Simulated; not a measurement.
{"formula": "Cu2Ga2Te3Se", "space_group": "C2", "property": "Seebeck coefficient against doping and temperature", "of": {"carriers": "holes"}, "method": {"name": "Boltzmann equation at a constant relaxation time, on r²SCAN's bands with spin–orbit coupling and without rVV10", "program": "The DFT code and BoltzTraP2 26.3.1", "known_error": "In our tests on 18 doped crystals with gaps under 1 eV in r²SCAN, it missed 76 measured coefficients by 24 μV/K in the median, and nine in ten by under 100."}, "notes": ["BoltzTraP2 interpolated the bands from 394 k-points that symmetry leaves distinct, and misses further points near the edges by about 1 meV.", "The undoped values hang on the gap, and the coefficient above all on the assumption that electrons and holes have the same relaxation time. At 300 and 600 K they hold only for a perfect crystal, since a real one's defects can outnumber so few carriers. At 300 K the coefficient can be tens of μV/K off, since the sums count no state over 18 kT from the Fermi level.", "Each mass is that of one parabolic band with as many holes and the same conductivity or Seebeck coefficient. Those are of the holes alone, and count the undoped crystal's own among them.", "The values without an axis are for grains of all orientations side by side. In so low a symmetry the axes are the conductivity's principal ones, which are found anew at each doping and temperature.", "While one sign of carrier conducts, the coefficient depends on how the relaxation time changes with energy, and not on its length. The second set of values has scattering in proportion to the density of states, which in doped crystals missed measurements by more, nearly always falling short, and sometimes had the wrong sign.", "Doping only moves the Fermi level in the static crystal's bands, which is crude at 10²¹ per cm³. Phonon drag and polarons are left out, and whether the crystal can be so doped or so heated isn't calculated.", "The remaining notes are on the crystal's structure and ground state.", "r²SCAN+rVV10 puts Cu's and Ag's filled d levels too high, so such a compound's gap is typically 0.6 to 1.1 eV too narrow, and can close.", "With spin–orbit coupling a gap in r²SCAN+rVV10 is usually too narrow, so it needn't be nearer the real one than the gap without."], "caution": "Some of these results are doubtful; see the notes after them.", "values": {"net_doping_per_cm3": [1e+18, 1e+19, 1e+20, 1e+21], "seebeck_coefficient_microvolt_per_K": {"300 K": [437, 251, 103, 40], "600 K": [546, 359, 183, 78], "900 K": [80, 414, 246, 113]}, "seebeck_coefficient_with_scattering_by_density_of_states_microvolt_per_K": {"300 K": [329, 160, 53, 9], "600 K": [347, 267, 107, 19], "900 K": [-317, 184, 153, 34]}, "seebeck_coefficient_by_axis_microvolt_per_K": {"best conducting": {"300 K": [419, 237, 99, 40], "600 K": [538, 351, 178, 79], "900 K": [32, 411, 240, 114]}, "second": {"300 K": [445, 255, 101, 38], "600 K": [547, 360, 189, 75], "900 K": [69, 418, 252, 114]}, "third": {"300 K": [452, 264, 108, 41], "600 K": [554, 369, 183, 80], "900 K": [146, 414, 247, 110]}}, "conductivity_over_relaxation_time_1e18_per_ohm_m_s": {"300 K": [0.058, 0.56, 5.1, 38], "600 K": [0.051, 0.5, 4.7, 37], "900 K": [0.11, 0.46, 4.3, 35]}, "conductivity_over_relaxation_time_by_axis_1e18_per_ohm_m_s": {"best conducting": {"300 K": [0.07, 0.65, 5.4, 39], "600 K": [0.055, 0.54, 4.9, 38], "900 K": [0.12, 0.48, 4.5, 37]}, "second": {"300 K": [0.054, 0.54, 5.0, 37], "600 K": [0.049, 0.49, 4.6, 36], "900 K": [0.11, 0.45, 4.3, 35]}, "third": {"300 K": [0.049, 0.49, 4.9, 37], "600 K": [0.048, 0.47, 4.6, 36], "900 K": [0.11, 0.45, 4.2, 35]}}, "undoped_seebeck_coefficient_microvolt_per_K": {"300 K": -680, "600 K": -331, "900 K": -213}, "undoped_seebeck_coefficient_with_scattering_by_density_of_states_microvolt_per_K": {"300 K": -976, "600 K": -484, "900 K": -320}, "undoped_seebeck_coefficient_by_axis_microvolt_per_K": {"best conducting": {"300 K": -753, "600 K": -376, "900 K": -252}, "second": {"300 K": -692, "600 K": -336, "900 K": -224}, "third": {"300 K": -586, "600 K": -271, "900 K": -152}}, "undoped_conductivity_over_relaxation_time_1e18_per_ohm_m_s": {"300 K": 1.1e-05, "600 K": 0.0096, "900 K": 0.13}, "undoped_conductivity_over_relaxation_time_by_axis_1e18_per_ohm_m_s": {"best conducting": {"300 K": 1.2e-05, "600 K": 0.01, "900 K": 0.14}, "second": {"300 K": 1.1e-05, "600 K": 0.0094, "900 K": 0.13}, "third": {"300 K": 1.1e-05, "600 K": 0.0088, "900 K": 0.11}}, "undoped_carriers_of_each_sign_per_cm3": {"300 K": 30000000000000.0, "600 K": 3.9e+16, "900 K": 7.3e+17}, "fermi_level_below_the_valence_band_top_eV": {"300 K": [-0.06, 0.01, 0.11, 0.36], "600 K": [-0.19, -0.06, 0.08, 0.34], "900 K": [-0.32, -0.16, 0.03, 0.32]}, "conductivity_mass_in_electron_masses": {"300 K": [0.49, 0.5, 0.56, 0.75], "600 K": [0.56, 0.56, 0.6, 0.76], "900 K": [0.62, 0.63, 0.65, 0.79]}, "seebeck_mass_in_electron_masses": {"300 K": [0.64, 0.68, 0.8, 1.3], "600 K": [0.81, 0.82, 0.89, 1.4], "900 K": [0.96, 0.96, 1.0, 1.4]}, "highest_power_factor_over_relaxation_time_1e10_W_per_m_K2_s": {"300 K": 6.0, "600 K": 23, "900 K": 45}, "doping_at_that_power_factor_per_cm3": {"300 K": 1e+21, "600 K": 1e+21, "900 K": 1e+21}, "seebeck_coefficient_at_that_power_factor_microvolt_per_K": {"300 K": 40, "600 K": 78, "900 K": 113}, "with_a_coefficient_of_at_least_100_microvolt_per_K": {"highest_power_factor_over_relaxation_time_1e10_W_per_m_K2_s": {"300 K": 5.4, "600 K": 20}, "doping_at_that_power_factor_per_cm3": {"300 K": 8e+19, "600 K": 5e+20}, "seebeck_coefficient_at_that_power_factor_microvolt_per_K": {"300 K": 114, "600 K": 100}}, "gap_of_these_bands_eV": 0.58}, "structure": {"cell": {"a": 13.084, "b": 5.904, "c": 5.892, "beta": 116.37}, "sites": [["Cu", "4c", 0.1186, 0, 0.855], ["Ga", "4c", 0.1218, 0.4757, 0.3821], ["Te", "2a", 0, 0.7454, 0], ["Te", "4c", 0.2498, 0.736, 0.7638], ["Se", "2b", 0, 0.2333, 0.5]], "relaxed_in": "r²SCAN+rVV10", "starting_structure": "a calculated one from the Open Quantum Materials Database"}, "ground_state": {"method": "r²SCAN+rVV10", "program": "dft", "energy_above_hull_meV_per_atom": 12, "magnetic_order": "none"}, "notes_on_the_results": {"notes": ["The undoped crystal's own electrons and holes change the coefficient by 10 μV/K or more up to 10¹⁹ per cm³ at 900 K, and the second set's often at heavier doping and lower temperature too. Those values hang on the gap, and on giving electrons and holes the same relaxation time. r²SCAN usually makes a gap too narrow. HSE06 gives these bands a gap of 1.19 eV.", "The bands have a gap of 0.58 eV, against a gap of 0.71 eV without spin–orbit coupling.", "Within 0.3 eV of their top, the valence bands have maxima at Γ (one valley) and at Γ (one valley, 0.04 eV lower).", "The highest power factor is sought among the dopings of 10¹⁷ to 10²¹ per cm³ that give the coefficient the carriers' own sign, and leave the Fermi level within 0.5 eV of the gap. At 300, 600 and 900 K it is still rising at one of those limits. At 300 and 600 K its coefficient is under 100 μV/K in size, so the carriers' own conduction of heat would leave a poor thermoelectric."]}, "run_times": {"this_property": ["r²SCAN single point, 2 runs (8 atoms): 8 s (48 k-points) and 24 s (200 k-points) on 4 vCPUs (Intel Xeon).", "r²SCAN single point with band energies (8 atoms, 135 k-points, bands at 179 k-points): 26 s on 16 vCPUs (Intel Xeon).", "r²SCAN single point with band energies (8 atoms, 135 k-points, bands at 5 k-points): 22 s on 4 vCPUs (Intel Xeon).", "r²SCAN+SOC single point with band energies, 4 runs (8 atoms, 96 k-points): from 92 s (bands at 40 k-points) to 7.6 min (bands at 187 k-points) on 16 vCPUs (Intel Xeon), summing to 15 min.", "BoltzTraP2, band interpolation and Boltzmann transport (8 atoms, 12 bands, 394 irreducible k-points): 21 s on 4 vCPUs (AMD EPYC).", "BoltzTraP2, band interpolation and search for valleys (8 atoms, 12 bands, 394 irreducible k-points): 15 s on 4 vCPUs (AMD EPYC).", "Together these used 4.1 vCPU-hours."]}}